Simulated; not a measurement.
{"formula": "YZrRhCu", "space_group": "F-43m", "property": "orbital make-up of the electronic states", "method": {"name": "r²SCAN, with Löwdin's projections of the states", "program": "our DFT code", "known_error": "In our tests on 61 crystals, our DFT code and VASP agreed within 0.05 eV on a centre and 1 point on a share nine times in ten, but another choice of orbitals often changes a share by 10 to 60% of itself, and typically moves a centre by 0.1 eV, or by 0.3 for an early metal's d and 0.7 for a metal's p."}, "notes": ["Our DFT code projects the states on free atoms' orbitals, made orthogonal by Löwdin's method, and our own script averages over energy, so counts and shares are approximate.", "A shell's centre is the mean energy of the middle 80% of its filled states, over all its element's atoms, and its marks are the means around their 10% and 90% points. Its count includes its share of the bonds, so a formally empty shell has one too.", "Energies are from the Fermi level, and states are counted down to −12 eV, or −17 for Y 4d and Zr 4d. A shell may have gaps between its marks, so its centre is a mean and needn't be a level. Weight in a distant band can pull a mark far out, and the centre too.", "Densities of states are of both spins, and are converged to about 5%, except beside narrow peaks and in dips. Those at the Fermi level are averaged over about 0.1 eV, so beside a steep edge they take in its tail.", "The rest of the states lies in shells that aren't named, such as most elements' outer s, or in no orbital, as between the atoms. Most metals' empty p shells aren't projected on, so their neighbours' counts and shares take in part of that weight.", "The d shell of Y is wide enough to take in part of the neighbours' states, so its weight in the filled states and at the Fermi level can be too high."], "structure": {"cell": {"a": 6.707}, "sites": [["Y", "4a", 0, 0, 0], ["Zr", "4b", 0.5, 0.5, 0.5], ["Rh", "4c", 0.25, 0.25, 0.25], ["Cu", "4d", 0.75, 0.75, 0.75]], "relaxed_in": "r²SCAN", "starting_structure": "a calculated one from the Alexandria database"}, "values": {"filled_shells": {"Y 4d": {"electrons_per_atom": 2.2, "centre_eV": -2.57, "lower_mark_eV": -4.4, "upper_mark_eV": -0.4}, "Zr 4d": {"electrons_per_atom": 3.0, "centre_eV": -2.26, "lower_mark_eV": -4.2, "upper_mark_eV": -0.3}, "Rh 4d": {"electrons_per_atom": 8.3, "centre_eV": -2.84, "lower_mark_eV": -3.9, "upper_mark_eV": -1.7}, "Cu 3d": {"electrons_per_atom": 9.7, "centre_eV": -3.33, "lower_mark_eV": -3.9, "upper_mark_eV": -2.4}}, "states_at_the_fermi_level_per_eV_per_atom": 0.73, "mean_states_per_eV_per_atom_in_ranges_from_the_fermi_level": {"−1.5 to 0 eV": 0.53, "−0.3 to 0 eV": 0.67, "0 to 0.3 eV": 0.7, "0 to 1.5 eV": 1.04}, "shares_at_the_fermi_level_percent": {"Zr 4d": 45, "Y 4d": 20, "Rh 4d": 12, "Cu 3d": 5, "the rest": 18}, "states_at_the_fermi_level_per_eV_per_atom_of_its_element": {"Y 4d": 0.58, "Zr 4d": 1.31, "Rh 4d": 0.36, "Cu 3d": 0.13}}, "ground_state": {"method": "r²SCAN", "program": "our DFT code", "energy_above_hull_meV_per_atom": 106, "magnetic_order": "none"}, "notes_on_the_results": {"notes": ["Within 1.5 eV of the Fermi level the density of states, per eV and atom and averaged over about 0.1 eV, is highest (1.40) at +1.10 eV. Within 1.5 eV of the Fermi level it is lowest (0.20) at −1.25 eV."]}, "run_times": {"this_property": ["Our DFT code, r²SCAN single point with density of states (4 atoms, 9×9×9 k-mesh, 17×17×17 k-mesh for the density of states): 29 s on 4 vCPUs (Intel Xeon)."]}}